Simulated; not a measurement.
{"formula": "CaFe4Sb12", "space_group": "Im-3", "property": "sound speeds, the Debye temperature, and rough estimates of the thermal conductivity", "method": {"name": "Christoffel's equation for sound, starting from the crystal as relaxed in revPBE", "program": "dft", "run_in": "revPBE", "by_quantity": ["Debye temperature, longitudinal speed of sound, transverse speed of sound: revPBE, from the elastic constants"], "in_general": "The elastic constants, from strained cells in the ground state's own method, give the speeds and the Debye temperature. Cahill's model gives the conductivity of a glass, and Slack's formula a rough one for the crystal, with no scattering calculated and the anharmonicity guessed from Poisson's ratio. In our test on 51 measured crystals, with r²SCAN's elastic constants, Slack's was typically off by a factor of 2.6, either way. The ground state's own program gives the stresses. Our own scripts fit the elastic constants to them, and apply the published formulas."}, "structure": {"cell": {"a": 9.254}, "sites": [["Ca", "2a", 0, 0, 0], ["Fe", "8c", 0.25, 0.25, 0.25], ["Sb", "24g", 0, 0.1614, 0.3344]], "relaxed_in": "revPBE", "starting_structure": "a calculated one from the Materials Project"}, "values": {"longitudinal_sound_speed_of_a_polycrystal_in_km/s": 4.42, "shear_sound_speed_of_a_polycrystal_in_km/s": 2.56, "Debye_mean_of_the_sound_speeds_in_km/s": 2.81, "highest_sound_speed_in_any_direction_in_km/s": 4.82, "lowest_sound_speed_in_any_direction_in_km/s": 2.27, "acoustic_impedance_of_a_polycrystal_in_MRayl": 31.9, "Debye_temperature_from_the_elastic_constants_in_K": 293, "least_lattice_thermal_conductivity_at_300_K_by_Cahill's_model_in_W/(m_K)": 0.61, "lattice_thermal_conductivity_at_300_K_by_Slack's_formula_in_W/(m_K)": null}, "notes_on_the_results": {"notes": ["Sound, from the elastic constants by the DFT code's revPBE: in a polycrystal 4.42 km/s lengthwise and 2.56 in shear, from a bulk modulus of 78.2 GPa, a shear modulus of 47.2 GPa and a density of 7.23 g/cm³. Its acoustic impedance is 31.9 MRayl.", "The three waves' speeds in km/s are 4.82, 2.27 and 2.27 along a. Over all directions they range from 2.27 to 4.82.", "Debye temperature: 293 K, from a mean speed of 2.81 km/s, which is over the single crystal's directions and weights the slowest waves most.", "Cahill's model gives 0.61 W/(m K) at 300 K for the conductivity that its lattice would have as a glass, which is roughly the least that it could have.", "In revPBE it is a metal, whose electrons carry and scatter heat, so Slack's estimate is left out."]}, "run_times": {"this_calculation": ["revPBE relaxation in a fixed cell for the elastic constants, 3 runs (17 atoms, 9×9×9 k-mesh, spin-polarised): from 59 s (3 steps) to 20 min (5 steps) on 16 vCPUs, summing to 32 min."]}}